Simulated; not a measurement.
{"material": "amorphous Fe₆₅Nb₂₀B₁₅", "nominal_atomic_percent": {"B": 15.0, "Fe": 65.0, "Nb": 20.0}, "how_its_cells_were_made": "The learned potential PET-OMat-S 1.0 cooled 4 melts of about 100 atoms (starting temperature 3100 to 3600 K) at 86 to 100 K/ps, with its pressure corrected to DFT's, to 45% of their starting temperature, and then to 300 K in a few ps. VASP, in r²SCAN at one k-point, with collinear spin from a ferromagnetic start, then relaxed each glass's atoms and volume at 0 K. So fast a quench leaves more disorder than a real glass has, and the composition may really crystallise or unmix.", "cell": "Number 1 of 4. One cell's values scatter about the glass's.", "atoms_in_the_cell": {"B": 15, "Fe": 63, "Nb": 19}, "structure": {"method": "A learned potential's quench, relaxed in r²SCAN by VASP.", "cubic_cell_side_angstrom": 10.535, "positions_angstrom": {"B": [[10.33, 6.93, 3.13], [7.85, 1.39, 7.9], [2.87, 2.65, 9.01], [0.36, 1.3, 7.59], [5.84, 7.01, 2.07], [2.33, 3.94, 5.52], [3.76, 2.18, 2.59], [7.4, 5.66, 5.81], [7.61, 4.84, 7.35], [3.95, 9.23, 3.79], [7.18, 9.21, 6.6], [3.72, 3.62, 1.48], [5.67, 5.85, 5.84], [4.5, 1.45, 6.28], [2.24, 4.25, 9.19]], "Fe": [[8.89, 5.23, 2.73], [5.95, 9.05, 3.16], [6.61, 5.55, 3.78], [4.34, 10.26, 10.18], [2.95, 6.08, 8.53], [0.69, 2.36, 5.36], [0.39, 5.48, 9.17], [5.74, 5.73, 8.45], [9.72, 8.98, 4.2], [2.9, 8.44, 5.42], [4.27, 3.97, 10.0], [8.03, 1.84, 0.54], [0.53, 5.18, 1.98], [10.35, 9.46, 1.96], [8.64, 4.18, 5.03], [9.37, 1.26, 9.2], [2.45, 1.91, 6.94], [4.44, 7.2, 6.87], [0.11, 9.76, 8.54], [0.75, 2.79, 9.1], [6.36, 0.66, 6.85], [7.45, 7.15, 7.45], [6.31, 10.01, 1.07], [6.68, 0.48, 9.49], [1.2, 7.63, 7.49], [7.65, 9.99, 4.8], [4.93, 6.33, 0.02], [1.41, 8.01, 9.85], [2.48, 6.08, 6.06], [8.31, 5.53, 9.19], [1.81, 9.41, 3.37], [2.37, 3.87, 3.12], [3.13, 0.35, 4.9], [1.91, 0.69, 9.05], [3.07, 1.69, 0.41], [0.69, 7.52, 5.15], [8.26, 1.8, 4.91], [1.55, 3.39, 0.74], [6.83, 7.71, 5.24], [5.78, 8.89, 8.1], [3.87, 0.14, 2.26], [5.16, 9.48, 5.63], [1.97, 10.03, 0.76], [9.65, 5.91, 6.97], [1.25, 4.41, 7.24], [9.17, 0.46, 6.56], [1.77, 1.39, 2.86], [4.56, 1.61, 8.55], [9.33, 8.48, 6.53], [10.2, 0.74, 3.91], [8.91, 6.67, 4.76], [4.43, 5.54, 2.26], [9.52, 7.66, 8.83], [1.26, 7.75, 1.65], [0.17, 1.22, 0.79], [8.95, 9.67, 0.06], [4.15, 4.96, 4.71], [10.29, 2.94, 2.84], [4.77, 7.23, 4.19], [8.13, 9.66, 8.34], [5.19, 3.56, 3.09], [3.62, 2.61, 4.77], [3.88, 8.04, 9.31]], "Nb": [[2.5, 5.76, 0.56], [9.33, 3.18, 7.29], [6.84, 3.21, 8.93], [5.52, 1.98, 0.92], [3.5, 9.94, 7.51], [2.36, 6.61, 3.44], [6.89, 7.92, 10.26], [5.61, 1.05, 4.02], [7.6, 3.07, 2.87], [7.99, 7.78, 2.54], [8.18, 0.3, 2.46], [0.97, 10.11, 6.05], [6.81, 5.07, 0.92], [9.45, 3.75, 0.2], [3.99, 4.0, 7.28], [0.38, 4.95, 4.62], [9.68, 6.81, 0.63], [3.93, 8.27, 1.51], [6.3, 3.43, 5.86]]}}, "density": {"method": "The volume that VASP's r²SCAN gave after the learned potential's quench.", "known_error": "Against 31 measured amorphous metals it was 3% high on average, and its root-mean-square error in a change was 9%.", "g_per_cm3": 7.73}}